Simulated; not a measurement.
{"formula": "SrCo4Ge6", "space_group": "I-42m", "property": "optical response and colour of a metal", "method": {"name": "r²SCAN", "program": "dft", "known_error": "In our tests on 21 metals, its reflectance near 633 nm missed the measured one by 4 percentage points in the median, but by 19 to 28 in copper, TiN and AuAl₂, and in an earlier test by 38 in VN."}, "notes": ["The spectrum is that of independent particles, without local fields or spin–orbit coupling. The free electrons' damping isn't calculated, but taken as 0.1 eV. The transitions between bands are smeared by 0.1 eV, and their lifetimes, which would smooth peaks and dips, are left out.", "A reflectance is a flat surface's at normal incidence, and the colour is that of its mirror reflection in daylight. They and ε are means over polarisations. The film is free-standing and has that mean ε, and the sunlight is AM1.5G. The sphere is far smaller than the wavelength, and a value for a range is a mean over photon energy.", "The lowest plasmon is taken as the first energy at which ε₁ rises through zero with an ε₂ under 2, or under 5 if that zero is sharp. The strongest peak of energy loss can lie far higher. Over 8 eV ε₁ often grazes zero, so the plasmon can be many eV wide, and another zero could have counted. Its energy hasn't been tested against measurement.", "The remaining notes are on the crystal's structure and ground state.", "r²SCAN puts the magnetic metals Cr, Fe and Co too low in energy beside many of their compounds, so one that has been made can seem unstable, most of all where that element is among its competing phases."], "structure": {"cell": {"a": 6.316, "c": 8.53}, "sites": [["Sr", "2a", 0, 0, 0], ["Co", "8i", 0.1666, 0.1666, 0.4119], ["Ge", "4c", 0, 0.5, 0], ["Ge", "8i", 0.1822, 0.1822, 0.6948]], "relaxed_in": "r²SCAN", "starting_structure": "a calculated one from the Open Quantum Materials Database"}, "values": {"unscreened_plasma_energy_of_free_electrons_eV": 2.5, "least_unscreened_plasma_energy_over_polarisations_eV": 1.49, "polarisation_of_plasmon_and_onset": "across c", "lowest_plasmon_eV": 17.11, "interband_onset_eV": null, "reflectance_percent": {"450 nm": 50, "550 nm": 55, "633 nm": 53, "650 nm": 53}, "permittivity_at_633_nm": {"ε1": 17, "ε2": 26}, "interband_ε2": {"0.5 eV": 24, "0.75 eV": 10, "1 eV": 8.8, "1.25 eV": 11, "1.5 eV": 15, "2 eV": 27, "3 eV": 19, "5 eV": 11}, "colour_CIELAB": {"L*": 79, "a*": -2, "b*": 4, "C*": 4}, "sunlight_absorbed_by_an_opaque_piece_percent": 50, "daylight_through_a_10_nm_film_percent": 16, "width_of_hyperbolic_range_eV": 0.0, "absorption_of_a_small_sphere_in_water_um2_per_um3": {"400 to 700 nm": 9.4, "700 to 1350 nm": 2.3}, "mean_interband_ε2_from_800_to_2500_nm": 12}, "ground_state": {"method": "r²SCAN", "program": "dft", "energy_above_hull_meV_per_atom": 55, "magnetic_order": "none"}, "notes_on_the_results": {"notes": ["The free electrons' plasma energy is 2.50 eV (2.9 across c and 1.5 along c). The plasmon is given for light polarised across c, where the crystal conducts best. That polarisation's ε₁ first rises through zero at 0.70 eV, but with an ε₂ of 14 that is too damped to count as a plasmon. The lowest zero that is sharp, or has little loss, is the plasmon at 17.11 eV.", "Up to 8 eV, the mean ε₂ of the transitions between bands has a local peak of 28 at 2.2 eV. For light polarised across c, the ε₂ of the transitions between bands is already over 1 at 0.3 eV, the lowest energy that is looked at, so no onset is given. A clear window, in which it stays under 1 just above the plasmon, is looked for only where the plasmon lies under 5 eV.", "At 633 nm, depending on the polarisation, it reflects 55% across c and 50% along c, a contrast of 5 points.", "The absorption of a small sphere of it in water has no strong, clear peak between 0.5 and 5 eV, but rises to 46 μm² per μm³ by 5 eV. The sphere's plasmon needs ε₁ near −3.5 and a small ε₂.", "From 0.3 eV, the lowest energy that is looked at, to 0.69 eV, ε₁ is negative for one polarisation and positive for another. But to count as hyperbolic it has to be larger in size than ε₂ in both, and no such range is 0.05 eV wide. Within that stretch it comes nearest at 0.48 eV, where ε is −23 + 35i across c and 21 + 24i along c."]}, "run_times": {"this_property": ["r²SCAN single point with independent-particle optics (11 atoms, 7×7×7 k-mesh, 160 bands, k·p interpolation between the k-points): 1.8 min on 4 vCPUs (AMD EPYC)."]}}